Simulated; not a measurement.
{"material": "amorphous SiO₂/largely crystalline HfO₂ with an oxide layer of 50% Cs and 50% Sc", "family": "dipole layers between amorphous silica and largely crystalline hafnia", "design": {"dopant": "Cs", "codopant": "Sc", "share": 50}, "added_cations_1e14_per_cm2": {"Cs": 3.63, "Sc": 3.63}, "method": "Learned potentials made this structure. NEP89 quenched the two films, and PET-MAD relaxed them, and then, with every mass set to 25 u, melted the middle of the stack at 5000 K, held it at 3200 K for 4.5 ps, cooled it to 1400 K in 9 ps and then to 100 K, and relaxed it. r²SCAN at 500 eV (PAW, Γ point, dipole correction) then relaxed it for up to 12 steps, towards 0.12 eV/Å. Atoms tagged 0 stayed where the potentials put them, and those tagged 2 moved as one body. The undoped stacks' and crystalline oxides' values were calculated beforehand in the DFT code, with the same PAW files. A threshold shift is the vacuum step of a blank, which is the same stack with a layer of HfO₂, less this stack's.", "check_against_measurements": "This method missed its check: for six elements, differences between mean shifts were 0.32 V off, where 0.25 was allowed and predicting no change gives 0.44. That supports a large change's direction, and not its size. The other quantities are unchecked. No measured shift was compared for Cs. Measured with Sc alone, in other stacks: −0.05 V for a whole film of its oxide, with fixed charge taken out (Adachi et al., ECS Transactions 11(4), 157, 2007).", "limits": "There is no silicon channel, gate metal or fixed charge, and the layer was put at the interface by hand. The potentials have no explicit long-range electrostatics. PET-MAD's energies favour large dipoles more than r²SCAN's do, so it probably exaggerates differences between layers. The slab's free faces can set its gap. The melt's height is fixed by an assumed volume for each oxide, which the added thickness mostly repeats.", "note": "This is one small glass. Its step scatters from glass to glass by 0.6 to 1.2 V, depending on the layer, so only the mean of many is a prediction. A state's shares are as the DFT code divides it among the atoms, and another division would give other shares.", "zero_of_the_shifts": "The blank only adds HfO₂ to HfO₂, which should shift nothing, yet its vacuum step lies 0.26 ± 0.05 V from that of the stack with no layer, for an unknown cause. So the zero of these shifts is unsure by about that much, and those from the blank were mostly more negative than the measured ones.", "threshold_shift_of_all_cells_V": {"mean": -1.004, "standard_error": 0.094, "cells": 127, "mean_from_the_stack_with_no_layer": -0.738}, "r2SCAN": {"vacuum_step_hafnia_less_silica_eV": -0.049, "slab_gap_eV": 3.898, "highest_filled_state_shares": {"Si": 0.0, "O": 0.95, "Hf": 0.05, "Cs": 0.0, "Sc": 0.0}, "lowest_empty_state_shares": {"Si": 0.21, "O": 0.65, "Hf": 0.03, "Cs": 0.06, "Sc": 0.04}, "threshold_shift_V": -1.868, "largest_force_left_eV_per_angstrom": 0.269, "dopants": {"Cs": {"effective_coordination_number": 6.08, "oxygen_bond_angstrom": 3.112, "share_of_its_oxygens_on_Si": 0.48, "share_of_its_oxygens_on_Hf": 0.48}, "Sc": {"effective_coordination_number": 4.41, "oxygen_bond_angstrom": 2.042, "share_of_its_oxygens_on_Si": 0.06, "share_of_its_oxygens_on_Hf": 0.88}}, "Si_O_Si_bridges": 47, "oxygens_on_one_Si": 2, "O_O_bonds": 0}, "structure_from_the_learned_potentials": {"cell_angstrom": [10.5, 10.5, 29.0], "elements": "Si Si O O Si O Si O O O O O Si O O O Si O O O O Si O O Si O O O O O Si O O O O O O Si O O Si O O O Si O O O O O O Si O Si O O O Si O Si Si O Si Si Si Si Si O Si O Si O O O O Hf O Hf O O Hf O O Hf Hf Hf O Hf Hf O Hf O O O O O O O O Hf Hf O O O Hf Hf O Hf O O O O O Hf O O Hf Hf O O O Hf O O O O O Hf O O O Hf Hf O O O O Hf Hf Hf O O O O Cs O Cs Sc O Cs O O O Sc Sc O O Sc Cs O", "tags": "1110110010101001010011110011100110001110111001110010000001111010000001102221222211111211211112222121222122122211211222111121112111222122112121211111111111111111", "positions_angstrom": [[9.693, 7.134, 11.457], [9.932, 4.281, 11.056], [9.487, 7.419, 9.831], [8.092, 8.083, 7.482], [0.177, 2.681, 8.772], [8.454, 7.142, 12.4], [3.524, 4.917, 7.507], [3.116, 3.634, 6.563], [2.142, 9.244, 10.095], [4.098, 6.416, 5.016], [4.14, 3.243, 11.182], [0.769, 2.7, 5.586], [1.565, 9.182, 11.616], [2.774, 8.664, 5.985], [2.64, 6.227, 7.148], [7.653, 1.359, 9.426], [5.498, 5.743, 5.648], [0.215, 4.02, 9.67], [1.29, 6.825, 5.06], [4.812, 10.078, 5.58], [4.755, 8.687, 9.834], [4.298, 4.734, 10.455], [0.004, 5.658, 11.664], [3.839, 0.588, 10.566], [6.309, 0.128, 5.774], [5.06, 5.32, 7.154], [5.345, 7.963, 12.271], [3.873, 5.954, 11.453], [3.41, 4.69, 9.109], [6.863, 2.955, 7.217], [2.055, 2.389, 6.542], [5.214, 2.095, 9.023], [3.982, 6.485, 14.08], [10.346, 6.828, 7.401], [1.585, 2.335, 8.101], [8.13, 5.674, 8.495], [0.96, 0.25, 11.94], [7.409, 0.649, 10.873], [6.135, 1.513, 11.495], [6.619, 6.899, 5.592], [10.284, 1.293, 11.388], [10.392, 1.428, 9.772], [6.776, 7.012, 10.231], [3.594, 10.123, 8.015], [2.75, 7.057, 5.754], [8.313, 4.573, 10.814], [5.883, 4.701, 10.034], [6.964, 9.597, 10.876], [6.418, 1.572, 5.014], [9.166, 7.465, 5.16], [8.783, 0.723, 11.734], [3.431, 10.082, 6.408], [10.021, 4.987, 5.649], [7.791, 7.989, 5.874], [2.642, 0.963, 6.044], [6.151, 4.342, 5.04], [6.517, 0.387, 7.359], [3.934, 7.166, 12.638], [0.301, 8.254, 11.876], [3.588, 9.781, 9.582], [4.809, 1.886, 10.574], [9.66, 3.036, 7.57], [7.287, 5.502, 9.88], [9.029, 7.041, 8.321], [10.364, 6.546, 5.79], [6.956, 3.012, 5.584], [6.589, 1.735, 8.244], [8.534, 3.008, 5.187], [9.867, 3.431, 5.995], [10.215, 2.881, 11.936], [5.999, 8.29, 10.808], [7.341, 9.453, 5.321], [5.946, 7.482, 23.979], [8.338, 9.23, 21.972], [3.138, 0.481, 23.927], [5.52, 3.774, 18.638], [5.617, 2.231, 22.168], [9.755, 0.477, 22.458], [5.945, 0.482, 23.98], [3.089, 9.232, 21.97], [0.441, 7.428, 18.704], [2.803, 0.467, 17.181], [0.681, 8.146, 16.879], [2.232, 2.485, 16.948], [0.114, 4.06, 18.453], [7.09, 9.23, 23.557], [4.053, 8.916, 18.18], [8.248, 2.378, 19.888], [4.504, 7.481, 22.453], [3.166, 3.8, 15.682], [2.959, 9.128, 19.892], [5.818, 0.292, 16.48], [6.565, 9.668, 18.701], [5.617, 5.73, 22.167], [3.088, 2.232, 21.97], [0.696, 0.478, 23.983], [3.088, 5.734, 21.971], [4.296, 4.217, 20.199], [8.386, 3.982, 23.932], [8.031, 5.77, 19.913], [1.841, 5.728, 23.558], [5.945, 3.982, 23.981], [0.366, 9.23, 22.17], [9.059, 9.79, 17.9], [7.091, 5.73, 23.558], [1.841, 2.229, 23.558], [9.036, 2.551, 17.965], [7.09, 2.23, 23.558], [0.696, 3.979, 23.986], [3.136, 3.981, 23.926], [1.852, 7.4, 20.176], [4.081, 5.981, 17.957], [8.338, 2.232, 21.973], [5.65, 7.625, 18.388], [6.549, 5.622, 18.563], [3.138, 7.481, 23.929], [9.754, 7.479, 22.458], [4.505, 3.982, 22.454], [6.467, 7.247, 16.576], [9.55, 3.996, 20.285], [8.302, 1.214, 15.54], [3.129, 5.826, 19.778], [0.366, 5.729, 22.171], [0.593, 3.877, 16.551], [1.518, 2.781, 18.772], [9.222, 5.843, 18.218], [0.365, 2.229, 22.173], [4.651, 0.484, 18.135], [7.001, 3.918, 20.161], [4.364, 7.429, 20.273], [0.698, 7.479, 23.982], [1.842, 9.228, 23.557], [9.754, 3.978, 22.459], [8.606, 4.46, 15.449], [8.387, 7.481, 23.932], [8.387, 0.48, 23.93], [4.173, 0.267, 20.167], [8.26, 9.243, 19.758], [4.505, 0.482, 22.455], [7.606, 0.634, 17.243], [5.616, 9.232, 22.167], [9.028, 0.538, 20.333], [8.338, 5.733, 21.973], [9.533, 7.581, 20.214], [6.721, 4.436, 13.343], [6.595, 1.854, 18.667], [0.692, 6.151, 14.706], [0.805, 10.111, 17.212], [4.155, 2.476, 17.921], [7.559, 8.973, 14.322], [2.776, 8.414, 12.489], [1.148, 9.493, 19.085], [5.868, 4.329, 16.536], [7.535, 5.534, 16.715], [9.553, 2.716, 15.872], [0.679, 1.34, 16.084], [7.057, 7.556, 19.94], [4.246, 5.346, 15.971], [4.008, 0.936, 14.276], [1.395, 5.596, 18.663]]}, "structure_after_r2SCAN": {"cell_angstrom": [10.5, 10.5, 29.0], "elements": "Si Si O O Si O Si O O O O O Si O O O Si O O O O Si O O Si O O O O O Si O O O O O O Si O O Si O O O Si O O O O O O Si O Si O O O Si O Si Si O Si Si Si Si Si O Si O Si O O O O Hf O Hf O O Hf O O Hf Hf Hf O Hf Hf O Hf O O O O O O O O Hf Hf O O O Hf Hf O Hf O O O O O Hf O O Hf Hf O O O Hf O O O O O Hf O O O Hf Hf O O O O Hf Hf Hf O O O O Cs O Cs Sc O Cs O O O Sc Sc O O Sc Cs O", "tags": "1110110010101001010011110011100110001110111001110010000001111010000001102221222211111211211112222121222122122211211222111121112111222122112121211111111111111111", "positions_angstrom": [[9.656, 7.234, 11.425], [9.886, 4.346, 11.067], [9.491, 7.473, 9.795], [8.092, 8.083, 7.482], [0.182, 2.725, 8.784], [8.422, 7.399, 12.347], [3.524, 4.917, 7.507], [3.116, 3.634, 6.563], [2.064, 9.332, 9.968], [4.098, 6.416, 5.016], [4.127, 3.257, 11.153], [0.769, 2.7, 5.586], [1.528, 9.277, 11.499], [2.774, 8.664, 5.985], [2.64, 6.227, 7.148], [7.679, 1.402, 9.401], [5.498, 5.743, 5.648], [0.185, 4.071, 9.677], [1.29, 6.825, 5.06], [4.812, 10.078, 5.58], [4.734, 8.705, 9.822], [4.303, 4.75, 10.447], [-0.069, 5.743, 11.658], [3.808, 0.606, 10.553], [6.309, 0.128, 5.774], [5.06, 5.32, 7.154], [5.364, 8.042, 12.222], [3.887, 5.983, 11.44], [3.397, 4.707, 9.105], [6.863, 2.955, 7.217], [2.055, 2.389, 6.542], [5.208, 2.085, 9.009], [3.837, 6.853, 14.022], [10.346, 6.828, 7.401], [1.585, 2.335, 8.101], [8.13, 5.674, 8.495], [0.942, 0.319, 11.908], [7.415, 0.681, 10.837], [6.123, 1.506, 11.452], [6.619, 6.899, 5.592], [10.267, 1.373, 11.392], [10.378, 1.48, 9.777], [6.759, 7.041, 10.169], [3.594, 10.123, 8.015], [2.75, 7.057, 5.754], [8.275, 4.603, 10.83], [5.865, 4.718, 9.99], [7.001, 9.628, 10.773], [6.418, 1.572, 5.014], [9.166, 7.465, 5.16], [8.766, 0.788, 11.733], [3.431, 10.082, 6.408], [10.021, 4.987, 5.649], [7.791, 7.989, 5.874], [2.642, 0.963, 6.044], [6.151, 4.342, 5.04], [6.517, 0.387, 7.359], [3.924, 7.292, 12.5], [0.295, 8.336, 11.807], [3.57, 9.801, 9.576], [4.788, 1.891, 10.562], [9.66, 3.036, 7.57], [7.269, 5.517, 9.887], [9.029, 7.041, 8.321], [10.364, 6.546, 5.79], [6.956, 3.012, 5.584], [6.589, 1.735, 8.244], [8.534, 3.008, 5.187], [9.867, 3.431, 5.995], [10.206, 2.95, 11.939], [6.024, 8.333, 10.765], [7.341, 9.453, 5.321], [5.736, 8.199, 23.78], [8.128, 9.948, 21.773], [2.928, 1.198, 23.727], [5.341, 4.474, 18.505], [5.407, 2.949, 21.969], [9.545, 1.195, 22.258], [5.736, 1.199, 23.78], [2.879, 9.95, 21.77], [0.25, 8.109, 18.483], [2.636, 1.132, 17.068], [0.543, 8.851, 16.646], [2.072, 3.111, 16.75], [-0.057, 4.717, 18.24], [6.88, 9.948, 23.357], [3.9, 9.613, 17.973], [8.063, 3.084, 19.708], [4.294, 8.199, 22.253], [2.994, 4.419, 15.53], [2.771, 9.825, 19.69], [5.651, 1.067, 16.316], [6.41, 10.35, 18.495], [5.407, 6.448, 21.968], [2.878, 2.95, 21.771], [0.486, 1.195, 23.783], [2.878, 6.452, 21.771], [4.096, 4.931, 20.028], [8.177, 4.7, 23.732], [7.87, 6.468, 19.705], [1.632, 6.446, 23.358], [5.736, 4.7, 23.782], [0.157, 9.947, 21.97], [8.905, 10.419, 17.72], [6.881, 6.448, 23.358], [1.631, 2.946, 23.358], [8.856, 3.184, 17.769], [6.881, 2.948, 23.358], [0.486, 4.697, 23.786], [2.927, 4.698, 23.726], [1.654, 8.097, 19.948], [3.911, 6.672, 17.798], [8.128, 2.95, 21.774], [5.478, 8.303, 18.223], [6.39, 6.324, 18.368], [2.928, 8.199, 23.729], [9.544, 8.196, 22.258], [4.295, 4.7, 22.254], [6.239, 7.936, 16.372], [9.368, 4.704, 20.064], [8.154, 1.788, 15.375], [2.924, 6.523, 19.592], [0.156, 6.446, 21.971], [0.417, 4.496, 16.344], [1.324, 3.436, 18.576], [9.048, 6.549, 17.976], [0.156, 2.947, 21.973], [4.497, 1.224, 18.004], [6.825, 4.633, 19.985], [4.16, 8.139, 20.072], [0.488, 8.196, 23.783], [1.633, 9.945, 23.357], [9.544, 4.696, 22.259], [8.351, 4.995, 15.29], [8.177, 8.199, 23.733], [8.177, 1.197, 23.731], [4.0, 0.958, 19.987], [8.078, 9.919, 19.6], [4.296, 1.2, 22.255], [7.451, 1.298, 17.107], [5.406, 9.949, 21.967], [8.827, 1.242, 20.116], [8.128, 6.45, 21.773], [9.349, 8.268, 20.006], [5.958, 3.373, 14.09], [6.41, 2.537, 18.524], [0.6, 6.623, 14.577], [0.551, 10.812, 17.074], [3.967, 3.183, 17.789], [8.0, 9.357, 14.294], [2.779, 8.508, 12.278], [0.944, 10.172, 18.909], [5.703, 4.945, 16.44], [7.34, 6.178, 16.49], [9.39, 3.333, 15.671], [0.521, 1.96, 15.874], [6.871, 8.245, 19.765], [4.081, 5.931, 15.86], [3.659, -0.493, 14.918], [1.204, 6.271, 18.448]]}, "run_times": ["melt and quench of 2 cells with the learned potential PET-MAD, 64 runs (160 atoms): 2,066 to 4,854 s each on 4 vCPUs (AMD EPYC, Intel Xeon).", "r²SCAN relaxation, 127 runs (160 atoms): 124 to 1,353 s each on 16 vCPUs (AMD EPYC, Intel Xeon).", "HSE06 single point, 4 runs (160 atoms): 469 to 1,361 s each on 16 vCPUs (AMD EPYC, Intel Xeon)."]}